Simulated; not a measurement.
{"formula": "BeHCl", "space_group": "Cmc2_1", "property": "spin–orbit splittings at the band edges", "method": {"name": "r²SCAN with spin–orbit coupling", "program": "dft", "known_error": "In our tests on 11 semiconductors with no atom heavier than tellurium, r²SCAN's split-off energies were typically 5% under the measured ones (in Carrier and Wei, arXiv:cond-mat/0403409), while its gaps are usually too narrow, and its spin splittings have had only one test against measurement (Sakano et al., arXiv:1205.3005)."}, "notes": ["The bands, and so the gap, were made self-consistent with spin–orbit coupling, with no atom moved.", "Coordinates of k are in the reciprocal axes of the conventional cell.", "The remaining notes are on the crystal's structure and ground state.", "The gap in r²SCAN+rVV10 is typically 20 to 30% too narrow, by our tests."], "values": {"r²SCAN_gap_without_the_coupling_eV": 6.09, "r²SCAN_gap_with_the_coupling_eV": 6.09, "valence_top_at": "near k = (0, 0, 0.42)", "conduction_bottom_at": "Γ", "valence_spin_splitting_meV": 0, "conduction_spin_splitting_meV": 0, "conduction_spin_splitting_coefficient_α_eV_Å": "under 0.05"}, "structure": {"cell": {"a": 3.264, "b": 12.705, "c": 4.104}, "sites": [["Be", "4a", 0, 0.0597, 0], ["H", "4a", 0, 0.0403, 0.3434], ["Cl", "4a", 0, 0.3525, 0.3955]], "relaxed_in": "r²SCAN+rVV10", "starting_structure": "a calculated one from the Alexandria database"}, "ground_state": {"method": "r²SCAN+rVV10", "program": "dft", "energy_above_hull_meV_per_atom": 0, "magnetic_order": "none"}, "notes_on_the_results": {"notes": ["Without the coupling, neither edge is a threefold level that lies clear of the other bands, so no split-off energy is given.", "Spins at the valence edge: the band's two branches lie within 1 meV of each other. The edge lies 0.128 Å⁻¹ from the zone-boundary point k = (0, 0, 0.5), where time reversal makes them meet, and 29 meV higher than the band there. That is more than the splitting, so the edge has been moved by something else, and no linear coefficient describes it.", "Spins at the conduction edge: the band's two branches lie within 1 meV of each other. Near Γ they have no splitting that is linear in k, or one with a coefficient under 0.05 eV Å. The fit gives about 0.018, which is too small to be resolved here."]}, "run_times": {"this_property": ["r²SCAN single point, 2 runs (6 atoms): 5 s (144 k-points) and 6 s (450 k-points) on 4 vCPUs (Intel Xeon Platinum 8488C).", "r²SCAN single point with band energies, 3 runs (6 atoms, 144 k-points): from 3 s (bands at 18 k-points) to 5 s (bands at 10 k-points) on 4 vCPUs, summing to 12 s.", "r²SCAN+SOC single point with band energies (6 atoms, 144 k-points, with a search for the band edges over many further k-points): 4 s on 16 vCPUs (AMD EPYC).", "Together these used 2.6 vCPU-minutes."]}}